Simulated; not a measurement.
{"formula": "YScS2Br2", "space_group": "Pmm2", "property": "effective masses", "method": {"name": "r²SCAN+rVV10 without spin–orbit coupling or phonons, as the bare bands' conductivity masses, averaged over each edge's carriers at 300 K", "program": "The DFT code and BoltzTraP2 26.3.1", "known_error": "In our tests against HSE06 with spin–orbit coupling, r²SCAN's mean masses were 8% off for the electrons of 12 semiconductors and 13% off for the holes of nine, which were mostly too light."}, "notes": ["The layers lie in the ab plane.", "A carrier's mass is the harmonic mean over directions.", "The distance to the next band is the least at one k-point, among the states within 0.1 eV of the edge.", "Coordinates of k are in the reciprocal axes of the conventional cell.", "The remaining notes are on the crystal's structure and ground state.", "The gap in r²SCAN+rVV10 is typically 20 to 30% too narrow, by our tests."], "structure": {"cell": {"a": 3.902, "b": 5.233, "c": 8.03}, "sites": [["Y", "1a", 0, 0, 0], ["Sc", "1d", 0.5, 0.5, 0.2714], ["S", "1b", 0, 0.5, 0.0586], ["S", "1c", 0.5, 0, 0.2363], ["Br", "1b", 0, 0.5, 0.499], ["Br", "1c", 0.5, 0, 0.7519]], "relaxed_in": "r²SCAN+rVV10", "starting_structure": "a calculated one from the Open Quantum Materials Database"}, "values": {"electron_mass_mₑ": 1.7, "electron_masses_by_direction_mₑ": {"along a": 1.3, "along b": 1.4, "along c": 3.4}, "electron_mass_within_layers_mₑ": 1.4, "electron_density_of_states_mass_mₑ": 2.3, "effective_density_of_conduction_states_at_300_K_per_cm3": 9e+19, "conduction_bottom_at": "near k = (0.5, 0.07, 0)", "distance_to_the_next_conduction_band_eV": 0.41, "hole_mass_mₑ": 0.83, "hole_masses_by_direction_mₑ": {"along b": 0.52, "along a": 0.65, "along c": 6.8}, "hole_mass_within_layers_mₑ": 0.58, "hole_density_of_states_mass_mₑ": 1.5, "effective_density_of_valence_states_at_300_K_per_cm3": 4.7e+19, "valence_top_at": "Γ", "distance_to_the_next_valence_band_eV": 0.0}, "ground_state": {"method": "r²SCAN+rVV10", "program": "dft", "energy_above_hull_meV_per_atom": 26, "magnetic_order": "none"}, "run_times": {"this_property": ["r²SCAN+rVV10 single point with band energies (6 atoms, 48 k-points, bands at 69 k-points): 9 s on 4 vCPUs (Intel Xeon).", "r²SCAN+rVV10 single point with band energies, 5 runs (6 atoms, 48 k-points): from 6 s (bands at 320 k-points) to 13 s (bands at 256 k-points) on 16 vCPUs, summing to 50 s.", "BoltzTraP2, band interpolation and Boltzmann transport (6 atoms, 5 bands, 822 irreducible k-points): 33 s on 4 vCPUs (AMD EPYC).", "Together these used 16 vCPU-minutes."]}}